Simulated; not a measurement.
{"formula": "Mg2In2S5", "space_group": "R3m", "property": "Bader charges", "method": {"name": "r²SCAN+rVV10, with Bader's analysis of the density", "program": "our DFT code", "known_error": "In our tests on over 100 crystals, our DFT code's and VASP's mean charges of an element differed by 0.01 e in the median, and by about 0.3 e at most, in perchlorates, where our DFT code's match a calculation with all the electrons."}, "notes": ["Sites are numbered by element in the order of the structure's list, and are given only where an element's atoms differ by 0.05 e or more.", "A Bader charge is not an oxidation state: in a salt it's usually smaller, and in an alloy it also counts how the atoms share the space.", "Our own script averages the atoms' charges, and gives any maximum of the density on a bond between two like atoms of a non-metal or metalloid to those atoms.", "The remaining notes are on the crystal's structure and ground state.", "The gap in r²SCAN+rVV10 is typically 20 to 30% too narrow, by our tests."], "structure": {"cell": {"a": 4.049, "c": 43.906}, "sites": [["Mg", "3a", 0, 0, 0], ["Mg", "3a", 0, 0, 0.1615], ["In", "3a", 0, 0, 0.4103], ["In", "3a", 0, 0, 0.5808], ["S", "3a", 0, 0, 0.0916], ["S", "3a", 0, 0, 0.2189], ["S", "3a", 0, 0, 0.3524], ["S", "3a", 0, 0, 0.4798], ["S", "3a", 0, 0, 0.9457]], "relaxed_in": "r²SCAN+rVV10", "starting_structure": "a calculated one from the Alexandria database"}, "values": {"mean_charges_e": {"Mg": 1.68, "In": 1.42, "S": -1.24}, "charges_of_unlike_sites_e": {"In1": 1.38, "In2": 1.46, "S1": -0.91, "S2": -1.1, "S3": -1.46, "S4": -1.52, "S5": -1.2}, "mean_basin_volumes_Å3": {"Mg": 6.3, "In": 16.9, "S": 32.3}}, "ground_state": {"method": "r²SCAN+rVV10", "program": "our DFT code", "energy_above_hull_meV_per_atom": 117, "magnetic_order": "none"}, "run_times": {"this_property": ["Our DFT code, r²SCAN+rVV10 single point with Bader charges (9 atoms, 200 k-points): 20 s on 4 vCPUs (AMD EPYC)."]}}